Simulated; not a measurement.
{"formula": "BaCu2SiSeS3", "space_group": "P1", "property": "Pockels effect", "method": {"name": "r²SCAN perturbation theory for χ⁽²⁾, the Raman tensors, the Born charges and the vibrations at Γ, in a clamped cell at 0 K and at low optical frequency", "program": "The DFT code, with our own scripts for combining those by Veithen, Gonze and Ghosez's formula", "known_error": "In our tests on ten bulk crystals with gaps over 1.5 eV in r²SCAN, a main entry was typically 16% from the measured one and 0.6 to 1.3 times it, but three or four times off against films of AlN and GaN, and other entries were rougher."}, "notes": ["r is in Voigt's notation, with x along a and y in the plane of a and b. Symmetry gives the entries that aren't listed, and all change sign in the inverted crystal.", "Each largest value is over all polarisations of the light and directions of the field. The field's sense, which isn't given, is the one that makes r positive, and its parts' signs follow that.", "A field E changes the refractive index n by −n³rE/2.", "Copper's filled 3d levels lie too high in r²SCAN, which often makes the gap far too narrow, so the electrons' response may be several times too large.", "The electrons' and the ions' parts are given for the six largest entries only.", "The remaining notes are on the crystal's structure and ground state.", "r²SCAN puts Cu's and Ag's filled d levels too high, so such a compound's gap is typically 0.6 to 1.1 eV too narrow, and can close."], "caution": "The crystal's structure or ground state is in some doubt; see the notes after the results.", "values": {"largest_r_pm_per_V": 3.26, "largest_n3r_pm_per_V": 42.5, "largest_n3r_over_the_permittivity_along_the_field_pm_per_V": 4.29, "of_the_largest_r": {"light_polarised": "at θ = 23° from z and φ = 38° from x", "field": "at θ = 49° from z and φ = 58° from x", "electrons_part_pm_per_V": 2.23, "ions_part_pm_per_V": 1.03, "clamped_permittivity_along_the_field": 9.91, "vibrations_that_give_most": [{"frequency_cm-1": 47, "part_pm_per_V": 0.65, "kinetic_energy": "42% on Cu, 23% on Ba, 23% on Se and 10% on S"}, {"frequency_cm-1": 83, "part_pm_per_V": 0.53, "kinetic_energy": "73% on Cu and 10% on S"}]}, "of_the_largest_n3r": {"light_polarised": "at θ = 63° from z and φ = 27° from x", "field": "at θ = 16° from z and φ = −172° from x", "refractive_index": 2.43, "r_pm_per_V": 2.96, "electrons_part_pm_per_V": 1.66, "ions_part_pm_per_V": 1.3, "vibrations_that_give_most": [{"frequency_cm-1": 47, "part_pm_per_V": 0.99, "kinetic_energy": "42% on Cu, 23% on Ba, 23% on Se and 10% on S"}, {"frequency_cm-1": 100, "part_pm_per_V": 0.54, "kinetic_energy": "50% on Ba, 17% on Se, 14% on Cu and 13% on S"}]}, "r_pm_per_V": {"r32": 2.65, "r22": -2.11, "r53": 1.68, "r43": 1.63, "r31": 1.47, "r61": -1.32, "r13": 1.08, "r11": -1.05, "r23": -0.85, "r63": 0.62, "r41": 0.51, "r12": -0.5, "r33": 0.37, "r51": 0.23, "r42": 0.14, "r52": -0.11, "r21": 0.1, "r62": 0.03}, "electrons_parts_pm_per_V": {"r32": 1.96, "r22": -1.8, "r53": 0.89, "r43": 1.51, "r31": 1.11, "r61": -0.96}, "ions_parts_pm_per_V": {"r32": 0.69, "r22": -0.31, "r53": 0.8, "r43": 0.12, "r31": 0.36, "r61": -0.36}, "refractive_indices_for_light_polarised": {"at θ = 5° from z and φ = 149° from x": 2.207, "at θ = 86° from z and φ = −1° from x": 2.478, "at θ = 87° from z and φ = −91° from x": 2.514}}, "structure": {"cell": {"a": 6.054, "b": 6.127, "c": 6.465, "alpha": 62.36, "beta": 80.13, "gamma": 60.09}, "sites": [["Ba", "1a", 0, 0, 0], ["Cu", "1a", 0.2113, 0.6539, 0.5994], ["Cu", "1a", 0.763, 0.4903, 0.3891], ["Si", "1a", 0.4966, 0.017, 0.4874], ["Se", "1a", 0.5123, 0.6314, 0.8092], ["S", "1a", 0.1663, 0.3917, 0.4798], ["S", "1a", 0.4911, 0.9528, 0.1918], ["S", "1a", 0.8251, 0.0584, 0.5011]], "relaxed_in": "r²SCAN", "starting_structure": "a calculated one from the Open Quantum Materials Database"}, "ground_state": {"method": "r²SCAN", "program": "dft", "energy_above_hull_meV_per_atom": 36, "magnetic_order": "none"}, "notes_on_the_results": {"notes": ["The electrons' response keeps r²SCAN's own gap, which is about 1.9 eV on its k-mesh, though a mesh can miss the band edges. The cell is clamped, as above its acoustic resonances, so the part that a piezoelectric strain adds is left out.", "The ratio of n³r to the clamped permittivity along the field is largest for about the same light and field as n³r. That permittivity is 9.86.", "The remaining notes are on the crystal's structure and ground state.", "The crystal's relaxation moved far from the starting structure."]}, "run_times": {"this_property": ["r²SCAN DFPT Raman tensors and χ⁽²⁾ with their ground state (8 atoms, 4×4×4 k-mesh, 180-point k-mesh for the density and further k-points of its own for the field's response): 4.7 min on 16 vCPUs (Intel Xeon).", "r²SCAN DFPT Γ-point phonons, permittivity and Born charges with their ground state (8 atoms, 100 k-points, further k-points of its own for the field's response): 78 s on 16 vCPUs (Intel Xeon).", "Together these used 95 vCPU-minutes."]}}